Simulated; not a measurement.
{"material": "an amorphous solid of 100.0% C by atoms, at 2.3 g/cm³", "nominal_atomic_percent": {"C": 100.0}, "how_its_cells_were_made": "Learned potentials (NEPs) cooled 6 melts of about 100 atoms (starting temperature 5000 to 6500 K) at 170 to 230 K/ps, at the stated density. Of several coolings of each, the amorphous one of lowest energy was annealed by the learned potential PET-MAD. The amorphous ones were 4 from NEP89. VASP, in r²SCAN+rVV10 without spin, then relaxed each glass's atoms at 0 K. Springs hindered gas molecules from forming while it was hot. The density is an input. So fast a quench leaves far more dangling bonds than a real film has, and the composition may really crystallise or unmix.", "cell": "Number 1 of 4. One cell's values scatter about the glass's.", "atoms_in_the_cell": {"C": 100}, "structure": {"method": "A learned potential's quench, last relaxed in r²SCAN+rVV10 by our DFT code.", "cubic_cell_side_angstrom": 9.536, "positions_angstrom": {"C": [[3.53, 4.4, 9.28], [7.73, 5.55, 7.39], [7.01, 8.64, 5.47], [6.13, 0.32, 3.51], [1.36, 1.16, 7.95], [5.29, 1.93, 1.88], [1.35, 4.96, 6.19], [6.49, 4.65, 0.77], [1.88, 0.79, 9.24], [8.58, 4.02, 1.83], [8.35, 0.94, 4.44], [2.4, 5.65, 3.64], [7.09, 5.31, 5.12], [6.31, 5.53, 7.79], [2.67, 9.14, 0.05], [4.82, 7.97, 0.42], [6.1, 2.76, 4.06], [9.51, 5.04, 3.99], [0.29, 3.43, 1.73], [9.31, 2.54, 9.04], [6.42, 0.02, 8.95], [6.99, 7.06, 0.01], [7.68, 3.89, 0.66], [3.15, 3.12, 5.42], [3.45, 7.67, 5.3], [8.36, 6.82, 9.38], [4.87, 5.25, 4.2], [8.37, 4.68, 3.15], [0.61, 5.62, 8.52], [5.44, 8.8, 2.85], [7.17, 0.02, 4.46], [0.56, 8.27, 6.83], [3.76, 8.49, 8.97], [0.17, 1.9, 7.82], [6.79, 2.55, 5.38], [6.56, 9.08, 7.62], [2.6, 8.02, 4.17], [5.51, 4.41, 1.9], [2.47, 8.75, 1.46], [2.56, 9.4, 3.83], [9.46, 7.22, 0.64], [7.61, 8.85, 6.76], [5.89, 1.7, 3.17], [4.88, 2.2, 8.64], [4.68, 5.68, 1.8], [1.55, 5.07, 7.59], [8.75, 5.89, 8.38], [5.04, 9.02, 1.54], [4.97, 3.18, 1.29], [2.39, 7.06, 3.19], [8.1, 1.98, 5.49], [5.25, 5.29, 6.78], [9.14, 9.09, 2.47], [4.33, 3.26, 9.52], [5.18, 7.56, 3.5], [3.12, 7.97, 6.59], [5.38, 8.53, 7.07], [6.25, 8.23, 0.05], [0.02, 5.17, 5.45], [2.28, 6.38, 0.82], [0.59, 2.59, 0.63], [1.87, 8.63, 6.8], [8.18, 5.36, 6.03], [2.86, 0.95, 4.69], [5.12, 0.81, 1.09], [4.1, 8.31, 7.59], [2.14, 0.45, 6.93], [1.06, 6.34, 0.18], [4.9, 6.31, 3.09], [3.8, 4.96, 6.89], [5.72, 5.39, 5.47], [1.25, 4.84, 3.43], [1.33, 3.65, 2.69], [1.61, 1.66, 0.77], [5.46, 1.03, 9.25], [2.98, 4.8, 7.98], [3.41, 5.15, 4.43], [8.94, 8.69, 6.94], [9.05, 0.49, 3.39], [4.83, 6.41, 0.51], [7.16, 4.85, 3.78], [5.0, 2.5, 7.22], [5.68, 8.23, 5.76], [2.19, 2.57, 3.0], [5.85, 4.21, 3.43], [2.73, 2.3, 4.29], [3.15, 1.02, 6.12], [7.51, 2.76, 7.64], [9.38, 8.19, 1.62], [8.57, 2.15, 6.88], [3.53, 5.59, 0.68], [4.81, 7.73, 4.89], [3.81, 2.31, 6.35], [6.09, 5.8, 9.34], [2.41, 0.19, 2.46], [2.36, 7.42, 1.84], [8.04, 3.14, 9.0], [2.16, 1.5, 2.07], [6.31, 2.76, 6.77], [2.9, 4.57, 5.68]]}}, "density": {"method": "It's an input.", "g_per_cm3": 2.3}, "pressure": {"method": "The static pressure at that density, in r²SCAN+rVV10 by our DFT code.", "known_error": "It was within 1.5 GPa of VASP's in 19 films. It depends on the quench, and isn't a prediction of a deposited film's stress.", "gpa": -0.8}, "thermal_conductivity": {"method": "Calculated by the harmonic theory of Allen and Feldman, in r²SCAN+rVV10 without spin, by our plane-wave PAW DFT code. That relaxed the cell's atoms again at its volume, to 0.003 eV/Å, and found its force constants by perturbation theory, at 500 eV and the k-point (¼, ¼, ¼). They were interpolated to 4×4×4 wavevectors. The long-ranged forces of the Born charges are left out in this cell, where the filled and empty levels at that k-point, which may be a defect's, lie within 0.5 eV, and the levels there are smeared by 0.05 eV. A mode's diffusivity sums its couplings to the others by the heat flux, and we gave that sum's delta function a Gaussian's standard deviation of 2.6 meV, which is four spacings of the lower half of the modes. The modes have Bose–Einstein statistics, and the structure is frozen at every temperature. Anharmonicity, the long free paths of sound waves, any electrons' heat and a film's interfaces are left out.", "known_error": "It failed its check, and can read far too low. For 17 films of silicon nitride, silicon and carbon at room temperature, it gave a median 0.7 of the measured value, and 0.4 to 1.0 for eight in ten. It told them apart no better than one constant does. Hydrogenated silicon came out at a third of the measured value, and a bulk diamond-like carbon at under a tenth. Three carbon films read 0.8 to 1.5 at room temperature, and 0.4 to 0.9 at 100 K.", "cautions": ["Some of these results are doubtful; see the notes after them."], "at_300_k_w_per_m_k": 1.98, "along_x_y_and_z_at_300_k_w_per_m_k": [1.9, 1.45, 2.6], "by_temperature_w_per_m_k": {"100 K": 0.479, "150 K": 0.879, "200 K": 1.28, "250 K": 1.66, "300 K": 1.98, "400 K": 2.49, "500 K": 2.84, "600 K": 3.08}, "notes_on_the_results": {"cautions": ["In this cell, halving or doubling the Gaussian changes the value at 100 K by 19%."]}}, "notes_on_the_results": {"remarks": ["2 of the 6 melts ended with crystallites or stacked layers, and are left out."]}, "run_times": ["r²SCAN+rVV10 relaxation, perturbation theory and Allen–Feldman sums in our DFT code (100 atoms): 356 s on 16 vCPUs (AMD EPYC)."]}